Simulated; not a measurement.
{"formula": "MgHfRhIn", "space_group": "P4mm", "property": "surface energy and work function", "of": {"face": "(1 0 0)", "termination": "half a plane of MgHf, with RhIn at 1.58 Å beneath it as cut"}, "method": {"name": "r²SCAN on a slab", "program": "dft", "known_error": "In our r²SCAN tests on four faces of Fe and Ni, work functions were 0.25 to 1.0 eV too low, and Fe's mean surface energy matched measurement; other magnets' are untested."}, "notes": ["The slab was started in the crystal's magnetic order, and no other was tried at the face.", "The surface stress is rough: in our test on one face of a metal, it went from 0.8 to 1.9 N/m with the mesh and the thickness.", "The cut leaves half of one plane on each side, and a face that ends in a whole plane can have very different values.", "The slab is bare and stoichiometric. A learned potential (PET-OMat) chose its cut and starting positions, from which r²SCAN relaxed it. A reconstruction may have been missed, and no other thickness was tried.", "The values leave out spin–orbit coupling."], "caution": "The crystal's structure or ground state is in some doubt; see the notes after the results.", "values": {"surface_energy_J_per_m2": 1.64, "work_function_eV": 3.47, "tensile_surface_stress_averaged_over_directions_N_per_m": 1.0, "outer_atoms_move_out_from_slab_middle_A": {"Mg": -0.03, "Hf": -0.24}}, "structure": {"cell": {"a": 3.168, "c": 7.517}, "sites": [["Mg", "1a", 0, 0, 0], ["Hf", "1a", 0, 0, 0.4238], ["Rh", "1b", 0.5, 0.5, 0.2152], ["In", "1b", 0.5, 0.5, 0.7149]], "relaxed_in": "r²SCAN", "starting_structure": "a calculated one from the Alexandria database", "slab": {"atoms": 32, "thickness_A": 12.7, "surface_cell": {"a": 3.17, "b": 15.03, "gamma": 90.0}}}, "ground_state": {"method": "r²SCAN", "program": "dft", "energy_above_hull_meV_per_atom": 45, "magnetic_order": "ferromagnetic", "kind_of_order_is_decided_in_this_method": false}, "notes_on_the_results": {"notes": ["The cut breaks 8.4 Hf–In (3.13 Å), 8.4 Hf–Rh (2.73 Å), 8.4 Mg–In (3.10 Å), 8.4 Mg–Rh (2.76 Å), 4.2 Hf–Hf (3.17 Å), 4.2 In–In (3.17 Å), 4.2 Mg–Hf (3.19 Å), 4.2 Mg–Mg (3.17 Å) and 4.2 Rh–Rh (3.17 Å) bonds per nm², for the two new faces together.", "Another cut of this face gives 1.7 J/m², as the mean of its two sides.", "Another cut of this face gives 1.57 J/m².", "The remaining notes are on the crystal's structure and ground state.", "The magnetic order is undecided, since the lowest states are too close to rank with confidence. DFT often gives a metal weak moments that the real one lacks, so this one's may not be real."]}, "run_times": {"this_property": ["The learned potential PET-OMat, first guess at the structure, which DFT may not use (4 atoms): 8 s on 4 vCPUs (Intel Xeon).", "The learned potential PET-OMat, screening and relaxations of candidate slabs, 3 runs (at most 96 atoms): from 24 s (1 face) to 90 s (14 faces) on 16 vCPUs, summing to 2.4 min.", "r²SCAN relaxation in a fixed cell, 9 runs (spin-polarised, cell with vacuum): from 62 s (8 atoms, 144 k-points, 4 steps) to 7.0 min (32 atoms, 36 k-points, 6 steps) on 16 vCPUs, summing to 28 min.", "r²SCAN single point, 6 runs: from 80 s (4 atoms, 2,916 k-points, spin-polarised) to 3.9 min (4 atoms, 2,898 k-points, spin-polarised) on 4 vCPUs (Intel Xeon), summing to 14 min.", "r²SCAN single point, 6 runs: from 38 s (16 atoms, 126 k-points, cell with vacuum) to 5.5 min (32 atoms, 72 k-points, spin-polarised, cell with vacuum) on 16 vCPUs (Intel Xeon), summing to 14 min.", "Together these used 13 vCPU-hours.", "These runs were for 6 cuts of its faces together."]}}